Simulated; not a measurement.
{"material": "amorphous Ta₀.₉La₀.₁O₁.₄₆N₀.₆₃ on GaN", "family": "amorphous insulators on GaN and silicon carbide", "design": {"channel": "GaN", "host": "Ta", "guest": "La", "share": 0.1, "nitrogen": 0.3}, "what": "one periodic stack of amorphous Ta₀.₉La₀.₁O₁.₄₆N₀.₆₃ and GaN(0001), with two interfaces", "formula": "Ga120La3Ta31H18N144O55", "method": "Quenched from the melt with the learned potential PET-MAD, and partly relaxed in r²SCAN with the channel's inner planes held. The barriers use this stack's line-up, HSE06 edges for the channel, and dielectric-dependent PBE0 edges for the vibrating glass. The channel is two mirrored halves, whose backs are capped with hydrogen and face each other across a gap.", "check_against_measurements": {"summary": "Barriers for holes were compared with 18 photoemission values from three groups, mostly of simple oxides on GaN. A change of insulator within one group's values was 0.63 eV off, against 1.03 eV for predicting no change, but among the metal oxides alone it was hardly better than predicting no change. Barriers for electrons failed the same check (1.6 eV off, no better than no change), and oxynitrides, the interface's own dipole and the other properties are unchecked.", "properties": {"barrier for holes": {"bar": "missed, with an error in a change of 0.63 eV, where 0.5 was allowed and predicting no change gives 1.03", "least_change_taken_as_resolved": "0.65 eV"}}, "failed": {"barrier for electrons": "an error in a change of 1.63 eV, against a bar of 0.50 and 1.60 for predicting no change"}}, "known_limit": "Against 12 measured cases on GaN and SiC, ten of this method's conduction edges were within about 0.8 eV, as often high as low. MgO's was about 3 eV too low, and that of an oxide of Al and Ti 1.5 eV too high. So a change in the barrier for electrons between insulators was no better than predicting none.", "caveats": ["By our own rule, a cell is partly crystallised if its cations' strongest Bragg peak is over half a perfect crystal's. Glassy ones have 0.15 to 0.4 of it, and some lie between.", "The hybrid's gaps of these glasses can miss those of real films by about 2 eV either way. Silica's is 9.9 eV against a measured 8.9 (Afanas'ev and Stesmans, 2000), and MgO's barriers on GaN are 2.3 eV for holes and 0.1 for electrons, against a measured 1.2 and 2.8 (Supardan and colleagues, 2019)."], "against_photoemission": "This very pair wasn't compared. In the check's Ta₂O₅ on GaN, the insulator's conduction edge over the channel's valence edge is 0.78 eV above one group's measured value, and the barrier for holes is 0.44 eV above one group's measured value. Nitrogen moves the valence edge, and this design may miss by another amount.", "quench_ps": 13.8, "partly_crystallised": false, "strongest_bragg_peak_of_the_cations": 0.358, "barriers_ev": {"electrons": 0.448, "holes": 0.375}, "r2scan_gap_at_one_k_point_ev": 2.248, "largest_force_left_ev_angstrom": 0.124, "structure_from_learned_potential": {"lattice_angstrom": [[9.567, 5.524, 0.0], [-9.567, 5.524, 0.0], [0.0, 0.0, 46.657]], "sites_fractional": [["Ga", 0.9835, 0.4887, 0.6001], ["Ga", 0.1645, 0.8357, 0.5998], ["Ga", 0.0032, 0.0089, 0.6012], ["Ga", 0.1724, 0.341, 0.6025], ["Ga", 0.3317, 0.6752, 0.6011], ["Ga", 0.3362, 0.1691, 0.6012], ["Ga", 0.5078, 0.5062, 0.601], ["Ga", 0.6709, 0.8351, 0.6015], ["Ga", 0.4986, 0.0032, 0.6], ["Ga", 0.6893, 0.3428, 0.6008], ["Ga", 0.8382, 0.6694, 0.6009], ["Ga", 0.828, 0.1674, 0.6052], ["N", 0.1577, 0.6614, 0.5882], ["N", 0.3322, 0.0021, 0.5868], ["N", 0.1729, 0.1755, 0.5871], ["N", 0.3388, 0.5072, 0.5886], ["N", 0.5026, 0.837, 0.5878], ["N", 0.5111, 0.3375, 0.5905], ["N", 0.6703, 0.6691, 0.5868], ["N", 0.8338, 0.0058, 0.5879], ["N", 0.6678, 0.168, 0.5875], ["N", 0.836, 0.5093, 0.5838], ["N", 0.0003, 0.8401, 0.5877], ["N", 0.0008, 0.3294, 0.5892], ["Ga", 0.165, 0.6654, 0.5458], ["Ga", 0.3333, 0.0006, 0.5453], ["Ga", 0.1671, 0.1678, 0.5457], ["Ga", 0.3338, 0.5006, 0.5461], ["Ga", 0.5011, 0.8338, 0.5458], ["Ga", 0.502, 0.334, 0.5465], ["Ga", 0.6675, 0.6672, 0.5455], ["Ga", 0.8333, 0.0013, 0.5463], ["Ga", 0.6678, 0.1668, 0.5458], ["Ga", 0.8335, 0.5013, 0.5438], ["Ga", 0.9994, 0.8341, 0.5458], ["Ga", 0.9998, 0.3314, 0.5464], ["N", 0.0, 0.5, 0.532], ["N", 0.1667, 0.8333, 0.532], ["N", 0.0, 0.0, 0.532], ["N", 0.1667, 0.3333, 0.532], ["N", 0.3333, 0.6667, 0.532], ["N", 0.3333, 0.1667, 0.532], ["N", 0.5, 0.5, 0.532], ["N", 0.6667, 0.8333, 0.532], ["N", 0.5, 0.0, 0.532], ["N", 0.6667, 0.3333, 0.532], ["N", 0.8333, 0.6667, 0.532], ["N", 0.8333, 0.1667, 0.532], ["Ga", 0.0, 0.5, 0.49], ["Ga", 0.1667, 0.8333, 0.49], ["Ga", 0.0, 0.0, 0.49], ["Ga", 0.1667, 0.3333, 0.49], ["Ga", 0.3333, 0.6667, 0.49], ["Ga", 0.3333, 0.1667, 0.49], ["Ga", 0.5, 0.5, 0.49], ["Ga", 0.6667, 0.8333, 0.49], ["Ga", 0.5, 0.0, 0.49], ["Ga", 0.6667, 0.3333, 0.49], ["Ga", 0.8333, 0.6667, 0.49], ["Ga", 0.8333, 0.1667, 0.49], ["N", 0.1667, 0.6667, 0.4763], ["N", 0.3333, 1.0, 0.4763], ["N", 0.1667, 0.1667, 0.4763], ["N", 0.3333, 0.5, 0.4763], ["N", 0.5, 0.8333, 0.4763], ["N", 0.5, 0.3333, 0.4763], ["N", 0.6667, 0.6667, 0.4763], ["N", 0.8333, 1.0, 0.4763], ["N", 0.6667, 0.1667, 0.4763], ["N", 0.8333, 0.5, 0.4763], ["N", 0.0, 0.8333, 0.4763], ["N", 1.0, 0.3333, 0.4763], ["Ga", 0.1667, 0.6667, 0.4344], ["Ga", 0.3333, 1.0, 0.4344], ["Ga", 0.1667, 0.1667, 0.4344], ["Ga", 0.3333, 0.5, 0.4344], ["Ga", 0.5, 0.8333, 0.4344], ["Ga", 0.5, 0.3333, 0.4344], ["Ga", 0.6667, 0.6667, 0.4344], ["Ga", 0.8333, 1.0, 0.4344], ["Ga", 0.6667, 0.1667, 0.4344], ["Ga", 0.8333, 0.5, 0.4344], ["Ga", 0.0, 0.8333, 0.4344], ["Ga", 1.0, 0.3333, 0.4344], ["N", 0.0, 0.5, 0.4206], ["N", 0.1667, 0.8333, 0.4206], ["N", 0.0, 0.0, 0.4206], ["N", 0.1667, 0.3333, 0.4206], ["N", 0.3333, 0.6667, 0.4206], ["N", 0.3333, 0.1667, 0.4206], ["N", 0.5, 0.5, 0.4206], ["N", 0.6667, 0.8333, 0.4206], ["N", 0.5, 0.0, 0.4206], ["N", 0.6667, 0.3333, 0.4206], ["N", 0.8333, 0.6667, 0.4206], ["N", 0.8333, 0.1667, 0.4206], ["Ga", 0.0, 0.5, 0.3787], ["Ga", 0.1667, 0.8333, 0.3787], ["Ga", 0.0, 0.0, 0.3787], ["Ga", 0.1667, 0.3333, 0.3787], ["Ga", 0.3333, 0.6667, 0.3787], ["Ga", 0.3333, 0.1667, 0.3787], ["Ga", 0.5, 0.5, 0.3787], ["Ga", 0.6667, 0.8333, 0.3787], ["Ga", 0.5, 0.0, 0.3787], ["Ga", 0.6667, 0.3333, 0.3787], ["Ga", 0.8333, 0.6667, 0.3787], ["Ga", 0.8333, 0.1667, 0.3787], ["N", 0.1667, 0.6667, 0.365], ["N", 0.3333, 1.0, 0.365], ["N", 0.1667, 0.1667, 0.365], ["N", 0.3333, 0.5, 0.365], ["N", 0.5, 0.8333, 0.365], ["N", 0.5, 0.3333, 0.365], ["N", 0.6667, 0.6667, 0.365], ["N", 0.8333, 1.0, 0.365], ["N", 0.6667, 0.1667, 0.365], ["N", 0.8333, 0.5, 0.365], ["N", 0.0, 0.8333, 0.365], ["N", 1.0, 0.3333, 0.365], ["H", 0.3333, 1.0, 0.3431], ["H", 0.1667, 0.1667, 0.3431], ["H", 0.3333, 0.5, 0.3431], ["H", 0.5, 0.8333, 0.3431], ["H", 0.6667, 0.6667, 0.3431], ["H", 0.6667, 0.1667, 0.3431], ["H", 0.8333, 0.5, 0.3431], ["H", 0.0, 0.8333, 0.3431], ["H", 1.0, 0.3333, 0.3431], ["Ga", 0.0034, 0.5054, 0.999], ["Ga", 0.1669, 0.84, 0.9992], ["Ga", 0.9942, 0.9985, 0.0001], ["Ga", 0.1661, 0.3355, 0.0018], ["Ga", 0.3371, 0.666, 0.0011], ["Ga", 0.3364, 0.1658, 0.0008], ["Ga", 0.5002, 0.5004, 0.0024], ["Ga", 0.6659, 0.8372, 0.0003], ["Ga", 0.4991, 0.9965, 0.0002], ["Ga", 0.6685, 0.3321, 0.9944], ["Ga", 0.8325, 0.6662, 0.0024], ["Ga", 0.841, 0.1717, 0.0014], ["N", 0.1707, 0.6731, 0.0125], ["N", 0.3331, 0.999, 0.0147], ["N", 0.1659, 0.1655, 0.0125], ["N", 0.3344, 0.499, 0.0152], ["N", 0.4994, 0.8324, 0.0152], ["N", 0.5047, 0.334, 0.0129], ["N", 0.6658, 0.6695, 0.0142], ["N", 0.8329, 0.001, 0.0152], ["N", 0.6678, 0.1683, 0.0117], ["N", 0.8321, 0.4969, 0.0128], ["N", 0.9993, 0.8342, 0.0139], ["N", 0.0038, 0.3413, 0.0152], ["Ga", 0.1671, 0.6677, 0.055], ["Ga", 0.3332, 0.9991, 0.0559], ["Ga", 0.1665, 0.1662, 0.0553], ["Ga", 0.3335, 0.5001, 0.0565], ["Ga", 0.5002, 0.8334, 0.0561], ["Ga", 0.5017, 0.333, 0.0551], ["Ga", 0.6665, 0.6678, 0.056], ["Ga", 0.8332, 0.9999, 0.0561], ["Ga", 0.6666, 0.1676, 0.0545], ["Ga", 0.8326, 0.4979, 0.0549], ["Ga", 0.0006, 0.8338, 0.0558], ["Ga", 0.0005, 0.3348, 0.0562], ["N", 0.0, 0.5, 0.0694], ["N", 0.1667, 0.8333, 0.0694], ["N", 0.0, 0.0, 0.0694], ["N", 0.1667, 0.3333, 0.0694], ["N", 0.3333, 0.6667, 0.0694], ["N", 0.3333, 0.1667, 0.0694], ["N", 0.5, 0.5, 0.0694], ["N", 0.6667, 0.8333, 0.0694], ["N", 0.5, 0.0, 0.0694], ["N", 0.6667, 0.3333, 0.0694], ["N", 0.8333, 0.6667, 0.0694], ["N", 0.8333, 0.1667, 0.0694], ["Ga", 0.0, 0.5, 0.1113], ["Ga", 0.1667, 0.8333, 0.1113], ["Ga", 0.0, 0.0, 0.1113], ["Ga", 0.1667, 0.3333, 0.1113], ["Ga", 0.3333, 0.6667, 0.1113], ["Ga", 0.3333, 0.1667, 0.1113], ["Ga", 0.5, 0.5, 0.1113], ["Ga", 0.6667, 0.8333, 0.1113], ["Ga", 0.5, 0.0, 0.1113], ["Ga", 0.6667, 0.3333, 0.1113], ["Ga", 0.8333, 0.6667, 0.1113], ["Ga", 0.8333, 0.1667, 0.1113], ["N", 0.1667, 0.6667, 0.1251], ["N", 0.3333, 1.0, 0.1251], ["N", 0.1667, 0.1667, 0.1251], ["N", 0.3333, 0.5, 0.1251], ["N", 0.5, 0.8333, 0.1251], ["N", 0.5, 0.3333, 0.1251], ["N", 0.6667, 0.6667, 0.1251], ["N", 0.8333, 1.0, 0.1251], ["N", 0.6667, 0.1667, 0.1251], ["N", 0.8333, 0.5, 0.1251], ["N", 0.0, 0.8333, 0.1251], ["N", 1.0, 0.3333, 0.1251], ["Ga", 0.1667, 0.6667, 0.167], ["Ga", 0.3333, 1.0, 0.167], ["Ga", 0.1667, 0.1667, 0.167], ["Ga", 0.3333, 0.5, 0.167], ["Ga", 0.5, 0.8333, 0.167], ["Ga", 0.5, 0.3333, 0.167], ["Ga", 0.6667, 0.6667, 0.167], ["Ga", 0.8333, 1.0, 0.167], ["Ga", 0.6667, 0.1667, 0.167], ["Ga", 0.8333, 0.5, 0.167], ["Ga", 0.0, 0.8333, 0.167], ["Ga", 1.0, 0.3333, 0.167], ["N", 0.0, 0.5, 0.1807], ["N", 0.1667, 0.8333, 0.1807], ["N", 0.0, 0.0, 0.1807], ["N", 0.1667, 0.3333, 0.1807], ["N", 0.3333, 0.6667, 0.1807], ["N", 0.3333, 0.1667, 0.1807], ["N", 0.5, 0.5, 0.1807], ["N", 0.6667, 0.8333, 0.1807], ["N", 0.5, 0.0, 0.1807], ["N", 0.6667, 0.3333, 0.1807], ["N", 0.8333, 0.6667, 0.1807], ["N", 0.8333, 0.1667, 0.1807], ["Ga", 0.0, 0.5, 0.2227], ["Ga", 0.1667, 0.8333, 0.2227], ["Ga", 0.0, 0.0, 0.2227], ["Ga", 0.1667, 0.3333, 0.2227], ["Ga", 0.3333, 0.6667, 0.2227], ["Ga", 0.3333, 0.1667, 0.2227], ["Ga", 0.5, 0.5, 0.2227], ["Ga", 0.6667, 0.8333, 0.2227], ["Ga", 0.5, 0.0, 0.2227], ["Ga", 0.6667, 0.3333, 0.2227], ["Ga", 0.8333, 0.6667, 0.2227], ["Ga", 0.8333, 0.1667, 0.2227], ["N", 0.1667, 0.6667, 0.2364], ["N", 0.3333, 1.0, 0.2364], ["N", 0.1667, 0.1667, 0.2364], ["N", 0.3333, 0.5, 0.2364], ["N", 0.5, 0.8333, 0.2364], ["N", 0.5, 0.3333, 0.2364], ["N", 0.6667, 0.6667, 0.2364], ["N", 0.8333, 1.0, 0.2364], ["N", 0.6667, 0.1667, 0.2364], ["N", 0.8333, 0.5, 0.2364], ["N", 0.0, 0.8333, 0.2364], ["N", 1.0, 0.3333, 0.2364], ["H", 0.3333, 1.0, 0.2582], ["H", 0.1667, 0.1667, 0.2582], ["H", 0.3333, 0.5, 0.2582], ["H", 0.5, 0.8333, 0.2582], ["H", 0.6667, 0.6667, 0.2582], ["H", 0.6667, 0.1667, 0.2582], ["H", 0.8333, 0.5, 0.2582], ["H", 0.0, 0.8333, 0.2582], ["H", 1.0, 0.3333, 0.2582], ["O", 0.2018, 0.7479, 0.8543], ["Ta", 0.3494, 0.0092, 0.936], ["O", 0.0994, 0.9246, 0.8186], ["O", 0.9311, 0.3268, 0.7251], ["Ta", 0.3949, 0.4016, 0.8294], ["N", 0.831, 0.2311, 0.9142], ["O", 0.8384, 0.5797, 0.8512], ["Ta", 0.6061, 0.0524, 0.6709], ["O", 0.8556, 0.8309, 0.6852], ["O", 0.4266, 0.8949, 0.6896], ["O", 0.2814, 0.3741, 0.8636], ["O", 0.0023, 0.1516, 0.6896], ["Ta", 0.0921, 0.684, 0.928], ["O", 0.9539, 0.9728, 0.9606], ["Ta", 0.8004, 0.0241, 0.939], ["N", 0.1075, 0.0667, 0.735], ["O", 0.9835, 0.3718, 0.7866], ["Ta", 0.7224, 0.6318, 0.8732], ["O", 0.3962, 0.3621, 0.9138], ["N", 0.2017, 0.3712, 0.6456], ["O", 0.3179, 0.5073, 0.8116], ["O", 0.0437, 0.525, 0.9047], ["Ta", 0.4058, 0.9796, 0.7679], ["Ta", 0.029, 0.9305, 0.9258], ["O", 0.5812, 0.0384, 0.8455], ["O", 0.517, 0.3952, 0.8018], ["O", 0.6322, 0.943, 0.9106], ["Ta", 0.8363, 0.2582, 0.759], ["N", 0.8303, 0.6226, 0.6405], ["O", 0.9986, 0.4191, 0.8478], ["O", 0.494, 0.026, 0.6389], ["Ta", 0.292, 0.2208, 0.8842], ["N", 0.4115, 0.2244, 0.8549], ["N", 0.3472, 0.8673, 0.8], ["N", 0.977, 0.7522, 0.9117], ["Ta", 0.7201, 0.6665, 0.6619], ["O", 0.9042, 0.0566, 0.8228], ["N", 0.2898, 0.8056, 0.9199], ["O", 0.7362, 0.4551, 0.7555], ["O", 0.6606, 0.2216, 0.6866], ["La", 0.2129, 0.5561, 0.8703], ["O", 0.2108, 0.8843, 0.7545], ["N", 0.2121, 0.0557, 0.9111], ["O", 0.6595, 0.6475, 0.911], ["N", 0.1914, 0.3318, 0.7491], ["O", 0.2982, 0.2552, 0.6949], ["Ta", 0.1835, 0.454, 0.7791], ["Ta", 0.8409, 0.9738, 0.6646], ["O", 0.4995, 0.4949, 0.961], ["Ta", 0.0169, 0.1795, 0.7301], ["O", 0.7231, 0.3272, 0.8109], ["Ta", 0.3397, 0.4779, 0.9351], ["Ta", 0.1719, 0.7952, 0.8185], ["O", 0.1667, 0.8815, 0.6952], ["O", 0.5195, 0.5427, 0.643], ["O", 0.3734, 0.6487, 0.9622], ["O", 0.1839, 0.3717, 0.9625], ["Ta", 0.899, 0.4809, 0.8272], ["O", 0.5051, 0.1306, 0.9114], ["Ta", 0.5674, 0.1917, 0.838], ["La", 0.8598, 0.4484, 0.676], ["N", 0.4127, 0.6299, 0.696], ["Ta", 0.4792, 0.8187, 0.9362], ["N", 0.8687, 0.1097, 0.7575], ["Ta", 0.0835, 0.8847, 0.7287], ["Ta", 0.5353, 0.8056, 0.7159], ["O", 0.907, 0.9938, 0.9089], ["Ta", 0.0772, 0.0784, 0.8264], ["Ta", 0.6906, 0.2848, 0.9113], ["O", 0.8089, 0.6527, 0.963], ["O", 0.2388, 0.6077, 0.7609], ["O", 0.6364, 0.1745, 0.7597], ["N", 0.3938, 0.1594, 0.7515], ["N", 0.331, 0.6942, 0.642], ["O", 0.774, 0.1032, 0.6454], ["O", 0.1016, 0.6142, 0.681], ["N", 0.6577, 0.8705, 0.9608], ["N", 0.0136, 0.0501, 0.6409], ["Ta", 0.2436, 0.7824, 0.6684], ["O", 0.9021, 0.7335, 0.7384], ["O", 0.1015, 0.112, 0.8652], ["Ta", 0.1782, 0.1983, 0.6598], ["O", 0.693, 0.2912, 0.8686], ["O", 0.7804, 0.8097, 0.8622], ["N", 0.6863, 0.9542, 0.6948], ["O", 0.8398, 0.3727, 0.6292], ["O", 0.3124, 0.1778, 0.6402], ["Ta", 0.5626, 0.3054, 0.7712], ["N", 0.6717, 0.3517, 0.9522], ["N", 0.7096, 0.8241, 0.6408], ["O", 0.3534, 0.1374, 0.9628], ["O", 0.1643, 0.386, 0.9125], ["O", 0.2199, 0.2412, 0.81], ["N", 0.4587, 0.9529, 0.9609], ["O", 0.1756, 0.839, 0.6389], ["O", 0.4998, 0.4262, 0.7457], ["O", 0.477, 0.1382, 0.8], ["O", 0.73, 0.4768, 0.9035], ["La", 0.7717, 0.0178, 0.8651], ["O", 0.1432, 0.8619, 0.9583], ["Ta", 0.0072, 0.3622, 0.9368], ["Ta", 0.363, 0.5576, 0.6589], ["Ta", 0.6701, 0.5241, 0.9402], ["N", 0.0247, 0.5223, 0.9585], ["N", 0.7004, 0.5425, 0.6959], ["O", 0.5546, 0.5375, 0.8522], ["O", 0.4034, 0.6342, 0.9105], ["Ta", 0.3201, 0.2657, 0.7342], ["N", 0.0284, 0.6244, 0.8039], ["Ta", 0.7053, 0.5938, 0.7332], ["N", 0.8973, 0.1912, 0.9628], ["O", 0.6324, 0.721, 0.7352], ["O", 0.4821, 0.8877, 0.7462]]}, "structure_after_r2scan": {"lattice_angstrom": [[9.567, 5.524, 0.0], [-9.567, 5.524, 0.0], [0.0, 0.0, 46.657]], "sites_fractional": [["Ga", 0.9833, 0.4847, 0.6], ["Ga", 0.1639, 0.8307, 0.6002], ["Ga", 0.0011, 0.0048, 0.6013], ["Ga", 0.1705, 0.3354, 0.6024], ["Ga", 0.3313, 0.6697, 0.601], ["Ga", 0.3338, 0.1642, 0.6014], ["Ga", 0.5059, 0.5025, 0.6007], ["Ga", 0.6702, 0.8311, 0.6019], ["Ga", 0.4973, 0.9987, 0.5999], ["Ga", 0.6868, 0.3383, 0.6008], ["Ga", 0.8355, 0.6635, 0.6012], ["Ga", 0.8257, 0.1647, 0.6059], ["N", 0.1578, 0.6578, 0.5881], ["N", 0.3305, 0.9978, 0.5869], ["N", 0.1711, 0.1709, 0.587], ["N", 0.3374, 0.5024, 0.5882], ["N", 0.502, 0.833, 0.5878], ["N", 0.5085, 0.3334, 0.5904], ["N", 0.6693, 0.6654, 0.5868], ["N", 0.8321, 0.0027, 0.5881], ["N", 0.666, 0.164, 0.5875], ["N", 0.835, 0.5044, 0.584], ["N", 0.999, 0.8352, 0.5882], ["N", 0.9997, 0.3256, 0.589], ["Ga", 0.165, 0.665, 0.5459], ["Ga", 0.333, 0.0001, 0.5454], ["Ga", 0.1669, 0.1673, 0.5458], ["Ga", 0.3335, 0.5, 0.546], ["Ga", 0.5011, 0.8334, 0.546], ["Ga", 0.5017, 0.3334, 0.5466], ["Ga", 0.6675, 0.667, 0.5456], ["Ga", 0.833, 0.0011, 0.5466], ["Ga", 0.6677, 0.1663, 0.5459], ["Ga", 0.8336, 0.5011, 0.5439], ["Ga", 0.9992, 0.8336, 0.5461], ["Ga", 0.9995, 0.3308, 0.5465], ["N", 0.0, 0.5, 0.532], ["N", 0.1667, 0.8333, 0.532], ["N", 0.0, 0.0, 0.532], ["N", 0.1667, 0.3333, 0.532], ["N", 0.3333, 0.6667, 0.532], ["N", 0.3333, 0.1667, 0.532], ["N", 0.5, 0.5, 0.532], ["N", 0.6667, 0.8333, 0.532], ["N", 0.5, 0.0, 0.532], ["N", 0.6667, 0.3333, 0.532], ["N", 0.8333, 0.6667, 0.532], ["N", 0.8333, 0.1667, 0.532], ["Ga", 0.0, 0.5, 0.49], ["Ga", 0.1667, 0.8333, 0.49], ["Ga", 0.0, 0.0, 0.49], ["Ga", 0.1667, 0.3333, 0.49], ["Ga", 0.3333, 0.6667, 0.49], ["Ga", 0.3333, 0.1667, 0.49], ["Ga", 0.5, 0.5, 0.49], ["Ga", 0.6667, 0.8333, 0.49], ["Ga", 0.5, 0.0, 0.49], ["Ga", 0.6667, 0.3333, 0.49], ["Ga", 0.8333, 0.6667, 0.49], ["Ga", 0.8333, 0.1667, 0.49], ["N", 0.1667, 0.6667, 0.4763], ["N", 0.3333, 1.0, 0.4763], ["N", 0.1667, 0.1667, 0.4763], ["N", 0.3333, 0.5, 0.4763], ["N", 0.5, 0.8333, 0.4763], ["N", 0.5, 0.3333, 0.4763], ["N", 0.6667, 0.6667, 0.4763], ["N", 0.8333, 1.0, 0.4763], ["N", 0.6667, 0.1667, 0.4763], ["N", 0.8333, 0.5, 0.4763], ["N", 0.0, 0.8333, 0.4763], ["N", 1.0, 0.3333, 0.4763], ["Ga", 0.1667, 0.6667, 0.4344], ["Ga", 0.3333, 1.0, 0.4344], ["Ga", 0.1667, 0.1667, 0.4344], ["Ga", 0.3333, 0.5, 0.4344], ["Ga", 0.5, 0.8333, 0.4344], ["Ga", 0.5, 0.3333, 0.4344], ["Ga", 0.6667, 0.6667, 0.4344], ["Ga", 0.8333, 1.0, 0.4344], ["Ga", 0.6667, 0.1667, 0.4344], ["Ga", 0.8333, 0.5, 0.4344], ["Ga", 0.0, 0.8333, 0.4344], ["Ga", 1.0, 0.3333, 0.4344], ["N", 0.0, 0.5, 0.4206], ["N", 0.1667, 0.8333, 0.4206], ["N", 0.0, 0.0, 0.4206], ["N", 0.1667, 0.3333, 0.4206], ["N", 0.3333, 0.6667, 0.4206], ["N", 0.3333, 0.1667, 0.4206], ["N", 0.5, 0.5, 0.4206], ["N", 0.6667, 0.8333, 0.4206], ["N", 0.5, 0.0, 0.4206], ["N", 0.6667, 0.3333, 0.4206], ["N", 0.8333, 0.6667, 0.4206], ["N", 0.8333, 0.1667, 0.4206], ["Ga", 0.0, 0.5, 0.3787], ["Ga", 0.1667, 0.8333, 0.3787], ["Ga", 0.0, 0.0, 0.3787], ["Ga", 0.1667, 0.3333, 0.3787], ["Ga", 0.3333, 0.6667, 0.3787], ["Ga", 0.3333, 0.1667, 0.3787], ["Ga", 0.5, 0.5, 0.3787], ["Ga", 0.6667, 0.8333, 0.3787], ["Ga", 0.5, 0.0, 0.3787], ["Ga", 0.6667, 0.3333, 0.3787], ["Ga", 0.8333, 0.6667, 0.3787], ["Ga", 0.8333, 0.1667, 0.3787], ["N", 0.1667, 0.6667, 0.365], ["N", 0.3333, 1.0, 0.365], ["N", 0.1667, 0.1667, 0.365], ["N", 0.3333, 0.5, 0.365], ["N", 0.5, 0.8333, 0.365], ["N", 0.5, 0.3333, 0.365], ["N", 0.6667, 0.6667, 0.365], ["N", 0.8333, 1.0, 0.365], ["N", 0.6667, 0.1667, 0.365], ["N", 0.8333, 0.5, 0.365], ["N", 0.0, 0.8333, 0.365], ["N", 1.0, 0.3333, 0.365], ["H", 0.3333, 1.0, 0.3431], ["H", 0.1667, 0.1667, 0.3431], ["H", 0.3333, 0.5, 0.3431], ["H", 0.5, 0.8333, 0.3431], ["H", 0.6667, 0.6667, 0.3431], ["H", 0.6667, 0.1667, 0.3431], ["H", 0.8333, 0.5, 0.3431], ["H", 0.0, 0.8333, 0.3431], ["H", 1.0, 0.3333, 0.3431], ["Ga", 0.0022, 0.5051, 0.999], ["Ga", 0.1647, 0.8391, 0.999], ["Ga", 0.9925, 0.9984, 0.0], ["Ga", 0.1647, 0.3356, 0.0019], ["Ga", 0.3368, 0.666, 0.001], ["Ga", 0.3347, 0.1658, 0.0007], ["Ga", 0.4992, 0.5004, 0.0024], ["Ga", 0.6646, 0.8386, 0.9998], ["Ga", 0.4964, 0.9955, 0.9996], ["Ga", 0.6675, 0.3317, 0.9946], ["Ga", 0.831, 0.6658, 0.0019], ["Ga", 0.8407, 0.1716, 0.0015], ["N", 0.1703, 0.6733, 0.0123], ["N", 0.331, 0.9986, 0.0145], ["N", 0.1644, 0.1656, 0.0125], ["N", 0.3336, 0.499, 0.0152], ["N", 0.4981, 0.8324, 0.0151], ["N", 0.5034, 0.3337, 0.0129], ["N", 0.6651, 0.6702, 0.0138], ["N", 0.8318, 0.0009, 0.0152], ["N", 0.6663, 0.1672, 0.0116], ["N", 0.8313, 0.4972, 0.0129], ["N", 0.9978, 0.8339, 0.0137], ["N", 0.0033, 0.3419, 0.0153], ["Ga", 0.1672, 0.6679, 0.0549], ["Ga", 0.333, 0.999, 0.0557], ["Ga", 0.1663, 0.1662, 0.0553], ["Ga", 0.3334, 0.5002, 0.0565], ["Ga", 0.5001, 0.8336, 0.056], ["Ga", 0.5016, 0.333, 0.0551], ["Ga", 0.6666, 0.6681, 0.0558], ["Ga", 0.8329, 0.9998, 0.0561], ["Ga", 0.6661, 0.1673, 0.0545], ["Ga", 0.8325, 0.4981, 0.0549], ["Ga", 0.0002, 0.8337, 0.0557], ["Ga", 0.0003, 0.3348, 0.0563], ["N", 0.0, 0.5, 0.0694], ["N", 0.1667, 0.8333, 0.0694], ["N", 0.0, 0.0, 0.0694], ["N", 0.1667, 0.3333, 0.0694], ["N", 0.3333, 0.6667, 0.0694], ["N", 0.3333, 0.1667, 0.0694], ["N", 0.5, 0.5, 0.0694], ["N", 0.6667, 0.8333, 0.0694], ["N", 0.5, 0.0, 0.0694], ["N", 0.6667, 0.3333, 0.0694], ["N", 0.8333, 0.6667, 0.0694], ["N", 0.8333, 0.1667, 0.0694], ["Ga", 0.0, 0.5, 0.1113], ["Ga", 0.1667, 0.8333, 0.1113], ["Ga", 0.0, 0.0, 0.1113], ["Ga", 0.1667, 0.3333, 0.1113], ["Ga", 0.3333, 0.6667, 0.1113], ["Ga", 0.3333, 0.1667, 0.1113], ["Ga", 0.5, 0.5, 0.1113], ["Ga", 0.6667, 0.8333, 0.1113], ["Ga", 0.5, 0.0, 0.1113], ["Ga", 0.6667, 0.3333, 0.1113], ["Ga", 0.8333, 0.6667, 0.1113], ["Ga", 0.8333, 0.1667, 0.1113], ["N", 0.1667, 0.6667, 0.1251], ["N", 0.3333, 1.0, 0.1251], ["N", 0.1667, 0.1667, 0.1251], ["N", 0.3333, 0.5, 0.1251], ["N", 0.5, 0.8333, 0.1251], ["N", 0.5, 0.3333, 0.1251], ["N", 0.6667, 0.6667, 0.1251], ["N", 0.8333, 1.0, 0.1251], ["N", 0.6667, 0.1667, 0.1251], ["N", 0.8333, 0.5, 0.1251], ["N", 0.0, 0.8333, 0.1251], ["N", 1.0, 0.3333, 0.1251], ["Ga", 0.1667, 0.6667, 0.167], ["Ga", 0.3333, 1.0, 0.167], ["Ga", 0.1667, 0.1667, 0.167], ["Ga", 0.3333, 0.5, 0.167], ["Ga", 0.5, 0.8333, 0.167], ["Ga", 0.5, 0.3333, 0.167], ["Ga", 0.6667, 0.6667, 0.167], ["Ga", 0.8333, 1.0, 0.167], ["Ga", 0.6667, 0.1667, 0.167], ["Ga", 0.8333, 0.5, 0.167], ["Ga", 0.0, 0.8333, 0.167], ["Ga", 1.0, 0.3333, 0.167], ["N", 0.0, 0.5, 0.1807], ["N", 0.1667, 0.8333, 0.1807], ["N", 0.0, 0.0, 0.1807], ["N", 0.1667, 0.3333, 0.1807], ["N", 0.3333, 0.6667, 0.1807], ["N", 0.3333, 0.1667, 0.1807], ["N", 0.5, 0.5, 0.1807], ["N", 0.6667, 0.8333, 0.1807], ["N", 0.5, 0.0, 0.1807], ["N", 0.6667, 0.3333, 0.1807], ["N", 0.8333, 0.6667, 0.1807], ["N", 0.8333, 0.1667, 0.1807], ["Ga", 0.0, 0.5, 0.2227], ["Ga", 0.1667, 0.8333, 0.2227], ["Ga", 0.0, 0.0, 0.2227], ["Ga", 0.1667, 0.3333, 0.2227], ["Ga", 0.3333, 0.6667, 0.2227], ["Ga", 0.3333, 0.1667, 0.2227], ["Ga", 0.5, 0.5, 0.2227], ["Ga", 0.6667, 0.8333, 0.2227], ["Ga", 0.5, 0.0, 0.2227], ["Ga", 0.6667, 0.3333, 0.2227], ["Ga", 0.8333, 0.6667, 0.2227], ["Ga", 0.8333, 0.1667, 0.2227], ["N", 0.1667, 0.6667, 0.2364], ["N", 0.3333, 1.0, 0.2364], ["N", 0.1667, 0.1667, 0.2364], ["N", 0.3333, 0.5, 0.2364], ["N", 0.5, 0.8333, 0.2364], ["N", 0.5, 0.3333, 0.2364], ["N", 0.6667, 0.6667, 0.2364], ["N", 0.8333, 1.0, 0.2364], ["N", 0.6667, 0.1667, 0.2364], ["N", 0.8333, 0.5, 0.2364], ["N", 0.0, 0.8333, 0.2364], ["N", 1.0, 0.3333, 0.2364], ["H", 0.3333, 1.0, 0.2582], ["H", 0.1667, 0.1667, 0.2582], ["H", 0.3333, 0.5, 0.2582], ["H", 0.5, 0.8333, 0.2582], ["H", 0.6667, 0.6667, 0.2582], ["H", 0.6667, 0.1667, 0.2582], ["H", 0.8333, 0.5, 0.2582], ["H", 0.0, 0.8333, 0.2582], ["H", 1.0, 0.3333, 0.2582], ["O", 0.1856, 0.7359, 0.855], ["Ta", 0.3419, 0.0068, 0.9362], ["O", 0.0942, 0.9176, 0.8177], ["O", 0.9245, 0.3033, 0.7274], ["Ta", 0.3972, 0.395, 0.8307], ["N", 0.8217, 0.2178, 0.9149], ["O", 0.8365, 0.5701, 0.852], ["Ta", 0.6005, 0.0389, 0.6712], ["O", 0.8539, 0.8175, 0.6848], ["O", 0.4227, 0.8804, 0.6893], ["O", 0.2812, 0.367, 0.8645], ["O", 0.9977, 0.1386, 0.6898], ["Ta", 0.086, 0.679, 0.9274], ["O", 0.9473, 0.9706, 0.9609], ["Ta", 0.7978, 0.0245, 0.9389], ["N", 0.1038, 0.0472, 0.7334], ["O", 0.977, 0.3499, 0.789], ["Ta", 0.7255, 0.628, 0.8738], ["O", 0.3911, 0.3557, 0.9147], ["N", 0.1966, 0.357, 0.6445], ["O", 0.3202, 0.5004, 0.8133], ["O", 0.0363, 0.5177, 0.905], ["Ta", 0.3977, 0.9594, 0.7695], ["Ta", 0.0199, 0.9206, 0.9265], ["O", 0.5702, 0.0229, 0.8464], ["O", 0.5076, 0.3737, 0.8023], ["O", 0.6246, 0.9357, 0.9101], ["Ta", 0.8302, 0.2339, 0.7616], ["N", 0.8185, 0.6055, 0.6403], ["O", 0.9959, 0.4037, 0.8485], ["O", 0.4923, 0.016, 0.6387], ["Ta", 0.288, 0.2129, 0.885], ["N", 0.4064, 0.2157, 0.8551], ["N", 0.3303, 0.8414, 0.8006], ["N", 0.9709, 0.7458, 0.91], ["Ta", 0.7132, 0.6526, 0.6625], ["O", 0.9008, 0.0515, 0.8235], ["N", 0.2848, 0.8021, 0.9195], ["O", 0.7271, 0.433, 0.7549], ["O", 0.6557, 0.2093, 0.6862], ["La", 0.2085, 0.5483, 0.8701], ["O", 0.2027, 0.8664, 0.7554], ["N", 0.2015, 0.0463, 0.9113], ["O", 0.6556, 0.6409, 0.9111], ["N", 0.1805, 0.3057, 0.7501], ["O", 0.2955, 0.2458, 0.6952], ["Ta", 0.1762, 0.4252, 0.7819], ["Ta", 0.8364, 0.9602, 0.6653], ["O", 0.4962, 0.4917, 0.9612], ["Ta", 0.0069, 0.1577, 0.7311], ["O", 0.7158, 0.3114, 0.8114], ["Ta", 0.3351, 0.4732, 0.9351], ["Ta", 0.1558, 0.7796, 0.819], ["O", 0.1537, 0.8472, 0.6962], ["O", 0.5144, 0.5342, 0.6424], ["O", 0.3721, 0.6466, 0.962], ["O", 0.1798, 0.3717, 0.9626], ["Ta", 0.891, 0.4632, 0.8288], ["O", 0.4938, 0.1288, 0.9109], ["Ta", 0.56, 0.178, 0.8387], ["La", 0.8509, 0.4333, 0.6762], ["N", 0.408, 0.6197, 0.6957], ["Ta", 0.4715, 0.8136, 0.9355], ["N", 0.8597, 0.0837, 0.7586], ["Ta", 0.0743, 0.8619, 0.7295], ["Ta", 0.5309, 0.791, 0.7167], ["O", 0.9003, 0.9863, 0.9093], ["Ta", 0.0737, 0.0721, 0.8268], ["Ta", 0.6836, 0.2758, 0.9113], ["O", 0.8067, 0.6486, 0.9624], ["O", 0.2258, 0.5746, 0.7626], ["O", 0.6298, 0.1534, 0.761], ["N", 0.3869, 0.1384, 0.7524], ["N", 0.3331, 0.6825, 0.6416], ["O", 0.7685, 0.0897, 0.6456], ["O", 0.0978, 0.5866, 0.6783], ["N", 0.6524, 0.8724, 0.9604], ["N", 0.0086, 0.0399, 0.6409], ["Ta", 0.2379, 0.7631, 0.669], ["O", 0.8909, 0.7139, 0.7388], ["O", 0.1001, 0.107, 0.8655], ["Ta", 0.1721, 0.1867, 0.6605], ["O", 0.6944, 0.2809, 0.8683], ["O", 0.7794, 0.8046, 0.8622], ["N", 0.6817, 0.9402, 0.6951], ["O", 0.837, 0.362, 0.6289], ["O", 0.3035, 0.164, 0.6401], ["Ta", 0.5559, 0.285, 0.7719], ["N", 0.6686, 0.3459, 0.9522], ["N", 0.7065, 0.8125, 0.6409], ["O", 0.3462, 0.1365, 0.9625], ["O", 0.16, 0.3809, 0.9124], ["O", 0.2117, 0.2377, 0.8101], ["N", 0.4487, 0.9484, 0.9607], ["O", 0.1743, 0.8218, 0.6391], ["O", 0.491, 0.4046, 0.7457], ["O", 0.4701, 0.1178, 0.8011], ["O", 0.7186, 0.4648, 0.9035], ["La", 0.768, 0.013, 0.8652], ["O", 0.1342, 0.8554, 0.9576], ["Ta", 0.004, 0.3592, 0.9372], ["Ta", 0.3567, 0.5431, 0.6592], ["Ta", 0.6643, 0.5179, 0.9404], ["N", 0.0221, 0.5197, 0.9584], ["N", 0.6928, 0.5265, 0.6959], ["O", 0.5582, 0.5327, 0.852], ["O", 0.3976, 0.6288, 0.9102], ["Ta", 0.3099, 0.2429, 0.7347], ["N", 0.0125, 0.6067, 0.8045], ["Ta", 0.6951, 0.573, 0.7338], ["N", 0.8985, 0.1912, 0.963], ["O", 0.6232, 0.7018, 0.7351], ["O", 0.4728, 0.8677, 0.7469]]}, "definitions": "The barrier for holes is the channel's valence edge less the insulator's, and that for electrons is the insulator's conduction edge less the channel's. By our own rule, the glass's valence edge passes over one filled level for every 20 anions, which in oxides usually puts it 0.2 to 0.7 eV under the highest, and with nitrogen can put it further. Its conduction edge passes over up to as many empty levels that are spread over fewer than ten atoms.", "run_times": ["r²SCAN and HSE06 on the channel's crystal (4 atoms): 11 s on 16 vCPUs (Intel Xeon).", "melt, quench and vibrations of the glass with PET-MAD, 6 runs (99 atoms): 2,237 to 3,232 s each on 4 vCPUs (AMD EPYC).", "r²SCAN relaxation of the glass in the DFT code, 6 runs (99 atoms): 227 to 2,453 s each on 16 vCPUs (AMD EPYC, Intel Xeon).", "levels of the glass in the DFT code, once with HSE06 and twice with dielectric-dependent PBE0, 6 runs (99 atoms): 303 to 425 s each on 16 vCPUs (Intel Xeon).", "melt and quench of the insulator on the channel with PET-MAD, 10 runs (281 atoms): 1,267 to 1,944 s each on 16 vCPUs (AMD EPYC).", "r²SCAN relaxation of the stack in the DFT code, 10 runs (371 atoms): 346 to 812 s each on 16 vCPUs (AMD EPYC, Intel Xeon)."]}